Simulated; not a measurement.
{"formula": "V2OF5", "space_group": "P1", "property": "refractive index and optical absorption", "method": {"name": "r²SCAN+U by independent particles, moved to HSE06's gap, without excitons, local fields, phonons or spin–orbit coupling", "program": "dft", "known_error": "We have no test on magnets, and in our tests on 54 other crystals with direct gaps over 1.2 eV, it missed the refractive index measured below the gap by 3% on average."}, "notes": ["The onsets share the error of HSE06's gap. In our tests on seven magnetic oxides of Ti or V, HSE06's gap was 0.9 to 2.2 eV wider than the measured one.", "The remaining notes are on the crystal's structure and ground state.", "In our tests on five chlorides and bromides, the gap in r²SCAN with a U was up to 1.5 eV too narrow. We have tested no fluoride, whose gap may be several eV too narrow.", "r²SCAN+U can choose the wrong magnetic order, or give one to a crystal that really has none."], "caution": "Some of these results are doubtful; see the notes after them.", "structure": {"cell": {"a": 5.323, "b": 7.401, "c": 8.789, "alpha": 113.54, "beta": 106.06, "gamma": 93.08}, "sites": [["V", "1a", 0, 0, 0], ["V", "1a", 0.0102, 0.5023, 0.0043], ["V", "1a", 0.3167, 0.8489, 0.685], ["V", "1a", 0.3606, 0.3374, 0.6613], ["V", "1a", 0.639, 0.6677, 0.3219], ["V", "1a", 0.6675, 0.1733, 0.3426], ["O", "1a", 0.2179, 0.9696, 0.8549], ["O", "1a", 0.3748, 0.6216, 0.1526], ["O", "1a", 0.555, 0.3141, 0.5413], ["F", "1a", 0.0333, 0.2933, 0.4728], ["F", "1a", 0.0395, 0.2881, 0.0753], ["F", "1a", 0.1056, 0.3535, 0.8024], ["F", "1a", 0.2858, 0.0503, 0.5967], ["F", "1a", 0.2992, 0.0458, 0.2027], ["F", "1a", 0.374, 0.6226, 0.7447], ["F", "1a", 0.4488, 0.6937, 0.4855], ["F", "1a", 0.6314, 0.3825, 0.2677], ["F", "1a", 0.6273, 0.3793, 0.8752], ["F", "1a", 0.695, 0.9621, 0.8036], ["F", "1a", 0.7093, 0.9579, 0.4122], ["F", "1a", 0.7615, 0.0125, 0.1337], ["F", "1a", 0.9028, 0.6543, 0.2038], ["F", "1a", 0.9567, 0.7121, 0.9312], ["F", "1a", 0.9677, 0.7092, 0.5239]], "relaxed_in": "r²SCAN+U (U = 1 eV on V)", "starting_structure": "a calculated one from the Materials Project"}, "values": {"refractive_index_at_long_wavelengths": 1.83, "electronic_permittivity": 3.35, "refractive_index_at_589_nm": 1.95, "refractive_index_at_589_nm_by_polarisation": {"at 6° from b": 1.72, "at 46° from a": 1.95, "at 37° from c": 2.14}, "birefringence_at_long_wavelengths": 0.324, "birefringence_at_589_nm": 0.423, "abbe_number": null, "onset_of_direct_absorption_at_1_per_μm_eV": 2.7, "onset_above_band_gap_eV": 0.06, "onset_of_direct_absorption_at_10_per_μm_eV": 3.22, "direct_absorption_at_589_nm_per_μm": 0, "efficiency_of_an_ideal_solar_cell_0.5_μm_thick_by_direct_absorption_percent": 8.3}, "ground_state": {"method": "r²SCAN+U", "program": "dft", "energy_above_hull_meV_per_atom": 0, "magnetic_order": "antiferromagnetic"}, "notes_on_the_results": {"notes": ["Every transition is moved up by 1.47 eV, which makes the least direct gap 2.70 eV, as in HSE06. The band gap in HSE06 is 2.64 eV, and without phonons nothing is absorbed between the two.", "The transition across r²SCAN+U's least direct gap is weak: its Kane energy 2|p|²/m is 0.01 eV, as a mean over polarisations. No transition at that point up to 3.0 eV higher has a mean Kane energy of 1 eV.", "The polarisations' onsets lie close together: their spread, from where one reaches 1 per μm to where all do, is 0.06 eV.", "Up to 10 eV, the mean ε₂, smoothed by 0.1 eV, has peaks of 4.8 at 3.6 eV, 0.90 at 5.7 eV, 1.7 at 6.4 eV and 2.8 at 7.4 eV.", "The mean index rises by 0.1490 from 656 to 486 nm, for an Abbe number of 6.4, which doesn't count, since the crystal absorbs at or near those wavelengths.", "Sunlight (AM1.5G) offers 4.6 mA/cm² above the band gap of 2.64 eV, of which a film 500 nm thick on a mirror, with no reflection at its front, absorbs 3.8 by direct transitions. With only the radiative loss of a perfect absorber with that gap, a film's efficiency would be 8.3%. That is as uncertain as the absorption near the edge.", "The shift exceeds the gap that it corrects, so the strength of the absorption near the edge is uncertain. Where that absorption is strong, the index is uncertain too, even at long wavelengths. In a magnet one shift for all transitions is crude, and those within an ion's own shell, which colour many such crystals, are missing."]}, "run_times": {"this_property": ["HSE06 single point with band energies (48 atoms, 16 k-points, bands at 6 k-points, spin-polarised): 3.4 min on 32 vCPUs (AMD EPYC).", "r²SCAN+U single point with independent-particle optics (48 atoms, 120 k-points, 394 bands, k·p interpolation between the k-points, spin-polarised): 11 min on 16 vCPUs (AMD EPYC).", "r²SCAN+U single point with independent-particle optics (48 atoms, 120 k-points, 1 k-point for the optics, 120 empty bands, spin-polarised): 40 min on 16 vCPUs (AMD EPYC).", "Together these used 16 vCPU-hours."]}}